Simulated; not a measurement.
{"material": "amorphous Ta₀.₈Dy₀.₂O₂.₃ on 4H-SiC", "family": "amorphous insulators on GaN and silicon carbide", "design": {"channel": "4H-SiC", "host": "Ta", "guest": "Dy", "share": 0.2, "nitrogen": 0}, "what": "one periodic stack of amorphous Ta₀.₈Dy₀.₂O₂.₃ and 4H-SiC(0001), with two interfaces", "formula": "Dy6Ta24C120H24O81Si120", "method": "Quenched from the melt with the learned potential PET-MAD, and partly relaxed in r²SCAN (our DFT code) with the channel's inner planes held. The barriers use this stack's line-up, HSE06 edges for the channel, and dielectric-dependent PBE0 edges for the vibrating glass. The channel is two mirrored halves, whose backs are capped with hydrogen and face each other across a gap.", "check_against_measurements": {"summary": "Barriers for holes were compared with 18 photoemission values from three groups, mostly of simple oxides on GaN. A change of insulator within one group's values was 0.63 eV off, against 1.03 eV for predicting no change, but among the metal oxides alone it was hardly better than predicting no change. Barriers for electrons failed the same check (1.6 eV off, no better than no change), and oxynitrides, the interface's own dipole and the other properties are unchecked.", "properties": {"barrier for holes": {"bar": "missed, with an error in a change of 0.63 eV, where 0.5 was allowed and predicting no change gives 1.03", "least_change_taken_as_resolved": "0.65 eV"}}, "failed": {"barrier for electrons": "an error in a change of 1.63 eV, against a bar of 0.50 and 1.60 for predicting no change"}}, "known_limit": "Against 12 measured cases on GaN and SiC, ten of this method's conduction edges were within about 0.8 eV, as often high as low. MgO's was about 3 eV too low, and that of an oxide of Al and Ti 1.5 eV too high. So a change in the barrier for electrons between insulators was no better than predicting none. Where our DFT code holds a lanthanide's 4f shell in the core, it uses pslibrary's PAW files with an added f projector. That projector was set by agreement with VASP, so a repeat in VASP isn't wholly independent.", "caveats": ["The learned potential treated Dy as Y. DFT has Dy with its 4f shell in the core, so the edges leave out any 4f levels.", "By our own rule, a cell is partly crystallised if its cations' strongest Bragg peak is over half a perfect crystal's. Glassy ones have 0.15 to 0.4 of it, and some lie between.", "The hybrid's gaps of these glasses can miss those of real films by about 2 eV either way. Silica's is 9.9 eV against a measured 8.9 (Afanas'ev and Stesmans, 2000), and MgO's barriers on GaN are 2.3 eV for holes and 0.1 for electrons, against a measured 1.2 and 2.8 (Supardan and colleagues, 2019)."], "quench_ps": 13.8, "partly_crystallised": false, "strongest_bragg_peak_of_the_cations": 0.31, "barriers_ev": {"electrons": 0.508, "holes": 1.981}, "r2scan_gap_at_one_k_point_ev": 2.705, "largest_force_left_ev_angstrom": 0.092, "structure_from_learned_potential": {"lattice_angstrom": [[9.228, 5.328, 0.0], [-9.228, 5.328, 0.0], [0.0, 0.0, 46.719]], "sites_fractional": [["Si", 0.0001, 0.5035, 0.5867], ["Si", 0.1643, 0.8335, 0.5862], ["Si", 0.9975, 0.0012, 0.587], ["Si", 0.1651, 0.3314, 0.5875], ["Si", 0.3326, 0.668, 0.5869], ["Si", 0.3282, 0.1597, 0.5881], ["Si", 0.4999, 0.4932, 0.5891], ["Si", 0.6623, 0.8333, 0.5869], ["Si", 0.5048, 0.005, 0.584], ["Si", 0.6679, 0.3357, 0.5862], ["Si", 0.8319, 0.6693, 0.5844], ["Si", 0.8345, 0.1673, 0.5867], ["C", 0.1667, 0.6676, 0.5733], ["C", 0.3325, 0.9985, 0.5732], ["C", 0.1659, 0.1657, 0.5734], ["C", 0.3344, 0.4998, 0.5753], ["C", 0.4981, 0.8332, 0.5724], ["C", 0.4961, 0.3279, 0.5739], ["C", 0.6623, 0.665, 0.5741], ["C", 0.8304, 0.9986, 0.5733], ["C", 0.671, 0.1712, 0.5725], ["C", 0.8341, 0.5028, 0.5726], ["C", 0.9994, 0.8358, 0.5727], ["C", 0.0006, 0.3361, 0.5737], ["Si", 0.1668, 0.6668, 0.5327], ["Si", 0.3329, 0.9999, 0.5326], ["Si", 0.1668, 0.1666, 0.533], ["Si", 0.3337, 0.4998, 0.5336], ["Si", 0.4995, 0.833, 0.5324], ["Si", 0.4985, 0.332, 0.5332], ["Si", 0.6652, 0.6661, 0.533], ["Si", 0.8327, 0.9996, 0.5328], ["Si", 0.6679, 0.1678, 0.5324], ["Si", 0.8336, 0.5003, 0.5324], ["Si", 0.0, 0.8342, 0.5324], ["Si", 0.0001, 0.3339, 0.533], ["C", 0.1667, 0.5, 0.5193], ["C", 0.3333, 0.8333, 0.5193], ["C", 0.1667, 1.0, 0.5193], ["C", 0.3333, 0.3333, 0.5193], ["C", 0.5, 0.6667, 0.5193], ["C", 0.5, 0.1667, 0.5193], ["C", 0.6667, 0.5, 0.5193], ["C", 0.8333, 0.8333, 0.5193], ["C", 0.6667, 1.0, 0.5193], ["C", 0.8333, 0.3333, 0.5193], ["C", 0.0, 0.6667, 0.5193], ["C", 0.0, 0.1667, 0.5193], ["Si", 0.1667, 0.5, 0.4788], ["Si", 0.3333, 0.8333, 0.4788], ["Si", 0.1667, 1.0, 0.4788], ["Si", 0.3333, 0.3333, 0.4788], ["Si", 0.5, 0.6667, 0.4788], ["Si", 0.5, 0.1667, 0.4788], ["Si", 0.6667, 0.5, 0.4788], ["Si", 0.8333, 0.8333, 0.4788], ["Si", 0.6667, 1.0, 0.4788], ["Si", 0.8333, 0.3333, 0.4788], ["Si", 0.0, 0.6667, 0.4788], ["Si", 0.0, 0.1667, 0.4788], ["C", 0.1667, 0.6667, 0.4653], ["C", 0.3333, 0.0, 0.4653], ["C", 0.1667, 0.1667, 0.4653], ["C", 0.3333, 0.5, 0.4653], ["C", 0.5, 0.8333, 0.4653], ["C", 0.5, 0.3333, 0.4653], ["C", 0.6667, 0.6667, 0.4653], ["C", 0.8333, 0.0, 0.4653], ["C", 0.6667, 0.1667, 0.4653], ["C", 0.8333, 0.5, 0.4653], ["C", 0.0, 0.8333, 0.4653], ["C", 0.0, 0.3333, 0.4653], ["Si", 0.1667, 0.6667, 0.4249], ["Si", 0.3333, 0.0, 0.4249], ["Si", 0.1667, 0.1667, 0.4249], ["Si", 0.3333, 0.5, 0.4249], ["Si", 0.5, 0.8333, 0.4249], ["Si", 0.5, 0.3333, 0.4249], ["Si", 0.6667, 0.6667, 0.4249], ["Si", 0.8333, 0.0, 0.4249], ["Si", 0.6667, 0.1667, 0.4249], ["Si", 0.8333, 0.5, 0.4249], ["Si", 0.0, 0.8333, 0.4249], ["Si", 0.0, 0.3333, 0.4249], ["C", 1.0, 0.5, 0.4115], ["C", 0.1667, 0.8333, 0.4115], ["C", 0.0, 0.0, 0.4115], ["C", 0.1667, 0.3333, 0.4115], ["C", 0.3333, 0.6667, 0.4115], ["C", 0.3333, 0.1667, 0.4115], ["C", 0.5, 0.5, 0.4115], ["C", 0.6667, 0.8333, 0.4115], ["C", 0.5, 1.0, 0.4115], ["C", 0.6667, 0.3333, 0.4115], ["C", 0.8333, 0.6667, 0.4115], ["C", 0.8333, 0.1667, 0.4115], ["Si", 1.0, 0.5, 0.371], ["Si", 0.1667, 0.8333, 0.371], ["Si", 0.0, 0.0, 0.371], ["Si", 0.1667, 0.3333, 0.371], ["Si", 0.3333, 0.6667, 0.371], ["Si", 0.3333, 0.1667, 0.371], ["Si", 0.5, 0.5, 0.371], ["Si", 0.6667, 0.8333, 0.371], ["Si", 0.5, 1.0, 0.371], ["Si", 0.6667, 0.3333, 0.371], ["Si", 0.8333, 0.6667, 0.371], ["Si", 0.8333, 0.1667, 0.371], ["C", 0.1667, 0.6667, 0.3575], ["C", 0.3333, 0.0, 0.3575], ["C", 0.1667, 0.1667, 0.3575], ["C", 0.3333, 0.5, 0.3575], ["C", 0.5, 0.8333, 0.3575], ["C", 0.5, 0.3333, 0.3575], ["C", 0.6667, 0.6667, 0.3575], ["C", 0.8333, 0.0, 0.3575], ["C", 0.6667, 0.1667, 0.3575], ["C", 0.8333, 0.5, 0.3575], ["C", 0.0, 0.8333, 0.3575], ["C", 0.0, 0.3333, 0.3575], ["H", 0.1667, 0.6667, 0.3346], ["H", 0.3333, 0.0, 0.3346], ["H", 0.1667, 0.1667, 0.3346], ["H", 0.3333, 0.5, 0.3346], ["H", 0.5, 0.8333, 0.3346], ["H", 0.5, 0.3333, 0.3346], ["H", 0.6667, 0.6667, 0.3346], ["H", 0.8333, 0.0, 0.3346], ["H", 0.6667, 0.1667, 0.3346], ["H", 0.8333, 0.5, 0.3346], ["H", 0.0, 0.8333, 0.3346], ["H", 0.0, 0.3333, 0.3346], ["Si", 0.0008, 0.5016, 0.0004], ["Si", 0.1625, 0.8365, 0.9999], ["Si", 0.0048, 0.0093, 0.9996], ["Si", 0.1682, 0.3363, 0.0005], ["Si", 0.3312, 0.6673, 0.0001], ["Si", 0.333, 0.1716, 0.0017], ["Si", 0.4989, 0.5071, 0.9984], ["Si", 0.6684, 0.8384, 0.9983], ["Si", 0.494, 0.0002, 0.0005], ["Si", 0.6633, 0.3347, 0.0011], ["Si", 0.835, 0.672, 0.9999], ["Si", 0.8335, 0.1713, 0.0003], ["C", 0.1655, 0.6705, 0.0131], ["C", 0.3293, 0.0014, 0.014], ["C", 0.1674, 0.1717, 0.0148], ["C", 0.3332, 0.5028, 0.0137], ["C", 0.4991, 0.8351, 0.0127], ["C", 0.5004, 0.3398, 0.0132], ["C", 0.6672, 0.6701, 0.0127], ["C", 0.8349, 0.0047, 0.0126], ["C", 0.6636, 0.167, 0.0134], ["C", 0.833, 0.5025, 0.0132], ["C", 0.9992, 0.8384, 0.0133], ["C", 0.0013, 0.336, 0.0138], ["Si", 0.1665, 0.6674, 0.0537], ["Si", 0.3323, 0.9998, 0.0541], ["Si", 0.1665, 0.1675, 0.0544], ["Si", 0.3336, 0.5004, 0.0539], ["Si", 0.5, 0.8334, 0.0534], ["Si", 0.5002, 0.3351, 0.0538], ["Si", 0.6666, 0.6671, 0.0533], ["Si", 0.8336, 0.0007, 0.0533], ["Si", 0.666, 0.1663, 0.0539], ["Si", 0.8332, 0.5006, 0.0538], ["Si", 0.9998, 0.8344, 0.0538], ["Si", 0.0005, 0.3337, 0.054], ["C", 0.1667, 0.5, 0.0673], ["C", 0.3333, 0.8333, 0.0673], ["C", 0.1667, 1.0, 0.0673], ["C", 0.3333, 0.3333, 0.0673], ["C", 0.5, 0.6667, 0.0673], ["C", 0.5, 0.1667, 0.0673], ["C", 0.6667, 0.5, 0.0673], ["C", 0.8333, 0.8333, 0.0673], ["C", 0.6667, 1.0, 0.0673], ["C", 0.8333, 0.3333, 0.0673], ["C", 0.0, 0.6667, 0.0673], ["C", 0.0, 0.1667, 0.0673], ["Si", 0.1667, 0.5, 0.1078], ["Si", 0.3333, 0.8333, 0.1078], ["Si", 0.1667, 1.0, 0.1078], ["Si", 0.3333, 0.3333, 0.1078], ["Si", 0.5, 0.6667, 0.1078], ["Si", 0.5, 0.1667, 0.1078], ["Si", 0.6667, 0.5, 0.1078], ["Si", 0.8333, 0.8333, 0.1078], ["Si", 0.6667, 1.0, 0.1078], ["Si", 0.8333, 0.3333, 0.1078], ["Si", 0.0, 0.6667, 0.1078], ["Si", 0.0, 0.1667, 0.1078], ["C", 0.1667, 0.6667, 0.1213], ["C", 0.3333, 0.0, 0.1213], ["C", 0.1667, 0.1667, 0.1213], ["C", 0.3333, 0.5, 0.1213], ["C", 0.5, 0.8333, 0.1213], ["C", 0.5, 0.3333, 0.1213], ["C", 0.6667, 0.6667, 0.1213], ["C", 0.8333, 0.0, 0.1213], ["C", 0.6667, 0.1667, 0.1213], ["C", 0.8333, 0.5, 0.1213], ["C", 0.0, 0.8333, 0.1213], ["C", 0.0, 0.3333, 0.1213], ["Si", 0.1667, 0.6667, 0.1617], ["Si", 0.3333, 0.0, 0.1617], ["Si", 0.1667, 0.1667, 0.1617], ["Si", 0.3333, 0.5, 0.1617], ["Si", 0.5, 0.8333, 0.1617], ["Si", 0.5, 0.3333, 0.1617], ["Si", 0.6667, 0.6667, 0.1617], ["Si", 0.8333, 0.0, 0.1617], ["Si", 0.6667, 0.1667, 0.1617], ["Si", 0.8333, 0.5, 0.1617], ["Si", 0.0, 0.8333, 0.1617], ["Si", 0.0, 0.3333, 0.1617], ["C", 1.0, 0.5, 0.175], ["C", 0.1667, 0.8333, 0.175], ["C", 0.0, 0.0, 0.175], ["C", 0.1667, 0.3333, 0.175], ["C", 0.3333, 0.6667, 0.175], ["C", 0.3333, 0.1667, 0.175], ["C", 0.5, 0.5, 0.175], ["C", 0.6667, 0.8333, 0.175], ["C", 0.5, 1.0, 0.175], ["C", 0.6667, 0.3333, 0.175], ["C", 0.8333, 0.6667, 0.175], ["C", 0.8333, 0.1667, 0.175], ["Si", 1.0, 0.5, 0.2156], ["Si", 0.1667, 0.8333, 0.2156], ["Si", 0.0, 0.0, 0.2156], ["Si", 0.1667, 0.3333, 0.2156], ["Si", 0.3333, 0.6667, 0.2156], ["Si", 0.3333, 0.1667, 0.2156], ["Si", 0.5, 0.5, 0.2156], ["Si", 0.6667, 0.8333, 0.2156], ["Si", 0.5, 1.0, 0.2156], ["Si", 0.6667, 0.3333, 0.2156], ["Si", 0.8333, 0.6667, 0.2156], ["Si", 0.8333, 0.1667, 0.2156], ["C", 0.1667, 0.6667, 0.2291], ["C", 0.3333, 0.0, 0.2291], ["C", 0.1667, 0.1667, 0.2291], ["C", 0.3333, 0.5, 0.2291], ["C", 0.5, 0.8333, 0.2291], ["C", 0.5, 0.3333, 0.2291], ["C", 0.6667, 0.6667, 0.2291], ["C", 0.8333, 0.0, 0.2291], ["C", 0.6667, 0.1667, 0.2291], ["C", 0.8333, 0.5, 0.2291], ["C", 0.0, 0.8333, 0.2291], ["C", 0.0, 0.3333, 0.2291], ["H", 0.1667, 0.6667, 0.252], ["H", 0.3333, 0.0, 0.252], ["H", 0.1667, 0.1667, 0.252], ["H", 0.3333, 0.5, 0.252], ["H", 0.5, 0.8333, 0.252], ["H", 0.5, 0.3333, 0.252], ["H", 0.6667, 0.6667, 0.252], ["H", 0.8333, 0.0, 0.252], ["H", 0.6667, 0.1667, 0.252], ["H", 0.8333, 0.5, 0.252], ["H", 0.0, 0.8333, 0.252], ["H", 0.0, 0.3333, 0.252], ["Ta", 0.745, 0.2357, 0.7981], ["O", 0.8378, 0.6786, 0.6201], ["O", 0.5331, 0.4925, 0.6813], ["O", 0.1456, 0.8296, 0.6213], ["O", 0.7805, 0.3857, 0.7714], ["Ta", 0.6473, 0.6035, 0.8545], ["Ta", 0.943, 0.9874, 0.8793], ["O", 0.8487, 0.6842, 0.9645], ["O", 0.2486, 0.5154, 0.8246], ["O", 0.7447, 0.2581, 0.708], ["O", 0.9068, 0.8252, 0.9152], ["O", 0.1159, 0.69, 0.8401], ["Ta", 0.0834, 0.342, 0.8305], ["O", 0.015, 0.4139, 0.8632], ["O", 0.2794, 0.0493, 0.6953], ["O", 0.7813, 0.0753, 0.7982], ["Ta", 0.8111, 0.4449, 0.7334], ["O", 0.1583, 0.5033, 0.9124], ["O", 0.3393, 0.6857, 0.6226], ["O", 0.8915, 0.6408, 0.7366], ["O", 0.6546, 0.9924, 0.7327], ["O", 0.5643, 0.8824, 0.6779], ["O", 0.677, 0.3503, 0.6205], ["O", 0.3156, 0.6488, 0.9653], ["O", 0.9941, 0.8332, 0.8051], ["Ta", 0.6001, 0.4076, 0.6534], ["O", 0.5002, 0.455, 0.8295], ["O", 0.6111, 0.4014, 0.7288], ["O", 0.1938, 0.0459, 0.7517], ["O", 0.3575, 0.9232, 0.6605], ["O", 0.3881, 0.9621, 0.7364], ["Ta", 0.3073, 0.5168, 0.9354], ["Ta", 0.1161, 0.6053, 0.8802], ["Ta", 0.9971, 0.1686, 0.6466], ["O", 0.5379, 0.7044, 0.8538], ["Ta", 0.359, 0.029, 0.7699], ["O", 0.4933, 0.5225, 0.9634], ["Ta", 0.5265, 0.8303, 0.8822], ["O", 0.2655, 0.0513, 0.9203], ["O", 0.4648, 0.9932, 0.9658], ["Dy", 0.6701, 0.688, 0.9343], ["O", 0.5275, 0.0159, 0.6188], ["Dy", 0.9674, 0.8416, 0.759], ["O", 0.0457, 0.1134, 0.9098], ["O", 0.9904, 0.449, 0.7241], ["Dy", 0.758, 0.1604, 0.8688], ["O", 0.5683, 0.0903, 0.7799], ["O", 0.8545, 0.523, 0.9252], ["Dy", 0.5158, 0.0572, 0.6988], ["Dy", 0.3486, 0.758, 0.8229], ["Ta", 0.9801, 0.7624, 0.8407], ["O", 0.1219, 0.1106, 0.6697], ["Ta", 0.985, 0.7178, 0.9302], ["O", 0.4673, 0.9384, 0.9092], ["Ta", 0.6555, 0.9329, 0.7709], ["O", 0.8037, 0.5184, 0.6685], ["O", 0.9954, 0.0111, 0.622], ["O", 0.9939, 0.4918, 0.9653], ["O", 0.466, 0.6704, 0.915], ["Ta", 0.9567, 0.6492, 0.6447], ["O", 0.0815, 0.9524, 0.8625], ["Ta", 0.488, 0.8543, 0.6414], ["O", 0.8353, 0.1968, 0.9656], ["Ta", 0.4851, 0.4732, 0.7216], ["O", 0.3095, 0.1264, 0.6232], ["Ta", 0.9365, 0.2727, 0.703], ["O", 0.8524, 0.0865, 0.6782], ["O", 0.1493, 0.3126, 0.622], ["O", 0.1527, 0.8351, 0.964], ["O", 0.6334, 0.5564, 0.8915], ["O", 0.3109, 0.351, 0.9201], ["O", 0.4212, 0.456, 0.7654], ["O", 0.9613, 0.3439, 0.8038], ["O", 0.1805, 0.7514, 0.918], ["O", 0.0046, 0.5299, 0.622], ["O", 0.5217, 0.2319, 0.6695], ["O", 0.3306, 0.1779, 0.9673], ["O", 0.8502, 0.1646, 0.6215], ["O", 0.7695, 0.2463, 0.9097], ["O", 0.8185, 0.8035, 0.8568], ["O", 0.9869, 0.6773, 0.8851], ["O", 0.6395, 0.8344, 0.622], ["O", 0.9555, 0.1432, 0.8553], ["Ta", 0.3326, 0.9327, 0.9345], ["O", 0.8007, 0.5824, 0.8368], ["O", 0.9682, 0.9328, 0.7157], ["Ta", 0.8201, 0.3428, 0.9439], ["O", 0.7745, 0.8589, 0.7609], ["O", 0.1807, 0.3369, 0.9648], ["O", 0.6745, 0.8404, 0.9642], ["O", 0.0534, 0.809, 0.6692], ["O", 0.2746, 0.8763, 0.7939], ["Dy", 0.7361, 0.8777, 0.7076], ["Ta", 0.3749, 0.357, 0.7993], ["O", 0.0468, 0.3465, 0.67], ["O", 0.3142, 0.7149, 0.872], ["O", 0.5102, 0.4732, 0.6236], ["Ta", 0.1518, 0.109, 0.7137], ["O", 0.0357, 0.0367, 0.9652], ["O", 0.0191, 0.1918, 0.7256], ["O", 0.5607, 0.6699, 0.7234], ["O", 0.495, 0.7876, 0.7881], ["O", 0.2946, 0.3133, 0.7161], ["O", 0.6643, 0.327, 0.9655], ["Ta", 0.2217, 0.9907, 0.6551], ["O", 0.4156, 0.214, 0.791], ["Ta", 0.1919, 0.1706, 0.939], ["O", 0.6997, 0.2593, 0.834], ["O", 0.5454, 0.9591, 0.8532], ["O", 0.7332, 0.9427, 0.891], ["O", 0.1788, 0.2478, 0.8121]]}, "structure_after_r2scan": {"lattice_angstrom": [[9.228, 5.328, 0.0], [-9.228, 5.328, 0.0], [0.0, 0.0, 46.719]], "sites_fractional": [["Si", 0.9998, 0.5017, 0.5865], ["Si", 0.1646, 0.832, 0.5859], ["Si", 0.9976, 0.9994, 0.5867], ["Si", 0.1653, 0.3298, 0.5875], ["Si", 0.3323, 0.6663, 0.5868], ["Si", 0.3284, 0.1579, 0.5879], ["Si", 0.4999, 0.4916, 0.5891], ["Si", 0.6626, 0.8317, 0.5867], ["Si", 0.5047, 0.0029, 0.5843], ["Si", 0.6675, 0.3336, 0.5861], ["Si", 0.8321, 0.6678, 0.5845], ["Si", 0.835, 0.1658, 0.5868], ["C", 0.1666, 0.666, 0.5732], ["C", 0.3331, 0.997, 0.5732], ["C", 0.1662, 0.1645, 0.5734], ["C", 0.3343, 0.4983, 0.5754], ["C", 0.4981, 0.8317, 0.5723], ["C", 0.4961, 0.3266, 0.5738], ["C", 0.6627, 0.6637, 0.5741], ["C", 0.8306, 0.9973, 0.5732], ["C", 0.671, 0.1693, 0.5727], ["C", 0.8337, 0.5011, 0.5726], ["C", 0.9994, 0.8343, 0.5726], ["C", 0.0007, 0.3347, 0.5738], ["Si", 0.1668, 0.6665, 0.5327], ["Si", 0.3331, 0.9995, 0.5327], ["Si", 0.1669, 0.1664, 0.533], ["Si", 0.3337, 0.4995, 0.5337], ["Si", 0.4995, 0.8327, 0.5324], ["Si", 0.4985, 0.3317, 0.5332], ["Si", 0.6653, 0.6659, 0.5331], ["Si", 0.8326, 0.9993, 0.5329], ["Si", 0.668, 0.1675, 0.5325], ["Si", 0.8335, 0.5, 0.5325], ["Si", 1.0, 0.8339, 0.5324], ["Si", 0.0001, 0.3337, 0.5331], ["C", 0.1667, 0.5, 0.5193], ["C", 0.3333, 0.8333, 0.5193], ["C", 0.1667, 1.0, 0.5193], ["C", 0.3333, 0.3333, 0.5193], ["C", 0.5, 0.6667, 0.5193], ["C", 0.5, 0.1667, 0.5193], ["C", 0.6667, 0.5, 0.5193], ["C", 0.8333, 0.8333, 0.5193], ["C", 0.6667, 1.0, 0.5193], ["C", 0.8333, 0.3333, 0.5193], ["C", 0.0, 0.6667, 0.5193], ["C", 0.0, 0.1667, 0.5193], ["Si", 0.1667, 0.5, 0.4788], ["Si", 0.3333, 0.8333, 0.4788], ["Si", 0.1667, 1.0, 0.4788], ["Si", 0.3333, 0.3333, 0.4788], ["Si", 0.5, 0.6667, 0.4788], ["Si", 0.5, 0.1667, 0.4788], ["Si", 0.6667, 0.5, 0.4788], ["Si", 0.8333, 0.8333, 0.4788], ["Si", 0.6667, 1.0, 0.4788], ["Si", 0.8333, 0.3333, 0.4788], ["Si", 0.0, 0.6667, 0.4788], ["Si", 0.0, 0.1667, 0.4788], ["C", 0.1667, 0.6667, 0.4653], ["C", 0.3333, 0.0, 0.4653], ["C", 0.1667, 0.1667, 0.4653], ["C", 0.3333, 0.5, 0.4653], ["C", 0.5, 0.8333, 0.4653], ["C", 0.5, 0.3333, 0.4653], ["C", 0.6667, 0.6667, 0.4653], ["C", 0.8333, 0.0, 0.4653], ["C", 0.6667, 0.1667, 0.4653], ["C", 0.8333, 0.5, 0.4653], ["C", 0.0, 0.8333, 0.4653], ["C", 0.0, 0.3333, 0.4653], ["Si", 0.1667, 0.6667, 0.4249], ["Si", 0.3333, 0.0, 0.4249], ["Si", 0.1667, 0.1667, 0.4249], ["Si", 0.3333, 0.5, 0.4249], ["Si", 0.5, 0.8333, 0.4249], ["Si", 0.5, 0.3333, 0.4249], ["Si", 0.6667, 0.6667, 0.4249], ["Si", 0.8333, 0.0, 0.4249], ["Si", 0.6667, 0.1667, 0.4249], ["Si", 0.8333, 0.5, 0.4249], ["Si", 0.0, 0.8333, 0.4249], ["Si", 0.0, 0.3333, 0.4249], ["C", 1.0, 0.5, 0.4115], ["C", 0.1667, 0.8333, 0.4115], ["C", 0.0, 0.0, 0.4115], ["C", 0.1667, 0.3333, 0.4115], ["C", 0.3333, 0.6667, 0.4115], ["C", 0.3333, 0.1667, 0.4115], ["C", 0.5, 0.5, 0.4115], ["C", 0.6667, 0.8333, 0.4115], ["C", 0.5, 1.0, 0.4115], ["C", 0.6667, 0.3333, 0.4115], ["C", 0.8333, 0.6667, 0.4115], ["C", 0.8333, 0.1667, 0.4115], ["Si", 1.0, 0.5, 0.371], ["Si", 0.1667, 0.8333, 0.371], ["Si", 0.0, 0.0, 0.371], ["Si", 0.1667, 0.3333, 0.371], ["Si", 0.3333, 0.6667, 0.371], ["Si", 0.3333, 0.1667, 0.371], ["Si", 0.5, 0.5, 0.371], ["Si", 0.6667, 0.8333, 0.371], ["Si", 0.5, 1.0, 0.371], ["Si", 0.6667, 0.3333, 0.371], ["Si", 0.8333, 0.6667, 0.371], ["Si", 0.8333, 0.1667, 0.371], ["C", 0.1667, 0.6667, 0.3575], ["C", 0.3333, 0.0, 0.3575], ["C", 0.1667, 0.1667, 0.3575], ["C", 0.3333, 0.5, 0.3575], ["C", 0.5, 0.8333, 0.3575], ["C", 0.5, 0.3333, 0.3575], ["C", 0.6667, 0.6667, 0.3575], ["C", 0.8333, 0.0, 0.3575], ["C", 0.6667, 0.1667, 0.3575], ["C", 0.8333, 0.5, 0.3575], ["C", 0.0, 0.8333, 0.3575], ["C", 0.0, 0.3333, 0.3575], ["H", 0.1667, 0.6667, 0.3346], ["H", 0.3333, 0.0, 0.3346], ["H", 0.1667, 0.1667, 0.3346], ["H", 0.3333, 0.5, 0.3346], ["H", 0.5, 0.8333, 0.3346], ["H", 0.5, 0.3333, 0.3346], ["H", 0.6667, 0.6667, 0.3346], ["H", 0.8333, 0.0, 0.3346], ["H", 0.6667, 0.1667, 0.3346], ["H", 0.8333, 0.5, 0.3346], ["H", 0.0, 0.8333, 0.3346], ["H", 0.0, 0.3333, 0.3346], ["Si", 0.0004, 0.4994, 0.0001], ["Si", 0.1637, 0.8333, 0.9999], ["Si", 0.0055, 0.0066, 0.9994], ["Si", 0.1689, 0.3333, 0.0005], ["Si", 0.3316, 0.6644, 0.0], ["Si", 0.3341, 0.169, 0.0018], ["Si", 0.4997, 0.5042, 0.9987], ["Si", 0.6692, 0.8358, 0.9981], ["Si", 0.4949, 0.9974, 0.0005], ["Si", 0.6637, 0.3315, 0.001], ["Si", 0.836, 0.6691, 1.0], ["Si", 0.834, 0.1687, 0.0005], ["C", 0.1659, 0.6676, 0.0129], ["C", 0.3304, 0.9992, 0.0138], ["C", 0.1682, 0.1691, 0.0147], ["C", 0.3336, 0.5004, 0.0136], ["C", 0.4998, 0.8326, 0.0125], ["C", 0.5012, 0.3374, 0.0132], ["C", 0.6682, 0.668, 0.0126], ["C", 0.8355, 0.0023, 0.0124], ["C", 0.664, 0.1644, 0.0134], ["C", 0.8332, 0.4999, 0.0132], ["C", 0.0003, 0.8362, 0.0131], ["C", 0.0021, 0.3344, 0.0135], ["Si", 0.1664, 0.6667, 0.0537], ["Si", 0.3322, 0.9993, 0.0541], ["Si", 0.1665, 0.167, 0.0543], ["Si", 0.3336, 0.4999, 0.0539], ["Si", 0.5001, 0.8329, 0.0534], ["Si", 0.5004, 0.3348, 0.0538], ["Si", 0.6668, 0.6667, 0.0533], ["Si", 0.8337, 0.0002, 0.0533], ["Si", 0.6659, 0.1657, 0.0539], ["Si", 0.8331, 0.5, 0.0538], ["Si", 0.0001, 0.8341, 0.0537], ["Si", 0.0007, 0.3335, 0.0539], ["C", 0.1667, 0.5, 0.0673], ["C", 0.3333, 0.8333, 0.0673], ["C", 0.1667, 1.0, 0.0673], ["C", 0.3333, 0.3333, 0.0673], ["C", 0.5, 0.6667, 0.0673], ["C", 0.5, 0.1667, 0.0673], ["C", 0.6667, 0.5, 0.0673], ["C", 0.8333, 0.8333, 0.0673], ["C", 0.6667, 1.0, 0.0673], ["C", 0.8333, 0.3333, 0.0673], ["C", 0.0, 0.6667, 0.0673], ["C", 0.0, 0.1667, 0.0673], ["Si", 0.1667, 0.5, 0.1078], ["Si", 0.3333, 0.8333, 0.1078], ["Si", 0.1667, 1.0, 0.1078], ["Si", 0.3333, 0.3333, 0.1078], ["Si", 0.5, 0.6667, 0.1078], ["Si", 0.5, 0.1667, 0.1078], ["Si", 0.6667, 0.5, 0.1078], ["Si", 0.8333, 0.8333, 0.1078], ["Si", 0.6667, 1.0, 0.1078], ["Si", 0.8333, 0.3333, 0.1078], ["Si", 0.0, 0.6667, 0.1078], ["Si", 0.0, 0.1667, 0.1078], ["C", 0.1667, 0.6667, 0.1213], ["C", 0.3333, 0.0, 0.1213], ["C", 0.1667, 0.1667, 0.1213], ["C", 0.3333, 0.5, 0.1213], ["C", 0.5, 0.8333, 0.1213], ["C", 0.5, 0.3333, 0.1213], ["C", 0.6667, 0.6667, 0.1213], ["C", 0.8333, 0.0, 0.1213], ["C", 0.6667, 0.1667, 0.1213], ["C", 0.8333, 0.5, 0.1213], ["C", 0.0, 0.8333, 0.1213], ["C", 0.0, 0.3333, 0.1213], ["Si", 0.1667, 0.6667, 0.1617], ["Si", 0.3333, 0.0, 0.1617], ["Si", 0.1667, 0.1667, 0.1617], ["Si", 0.3333, 0.5, 0.1617], ["Si", 0.5, 0.8333, 0.1617], ["Si", 0.5, 0.3333, 0.1617], ["Si", 0.6667, 0.6667, 0.1617], ["Si", 0.8333, 0.0, 0.1617], ["Si", 0.6667, 0.1667, 0.1617], ["Si", 0.8333, 0.5, 0.1617], ["Si", 0.0, 0.8333, 0.1617], ["Si", 0.0, 0.3333, 0.1617], ["C", 1.0, 0.5, 0.175], ["C", 0.1667, 0.8333, 0.175], ["C", 0.0, 0.0, 0.175], ["C", 0.1667, 0.3333, 0.175], ["C", 0.3333, 0.6667, 0.175], ["C", 0.3333, 0.1667, 0.175], ["C", 0.5, 0.5, 0.175], ["C", 0.6667, 0.8333, 0.175], ["C", 0.5, 1.0, 0.175], ["C", 0.6667, 0.3333, 0.175], ["C", 0.8333, 0.6667, 0.175], ["C", 0.8333, 0.1667, 0.175], ["Si", 1.0, 0.5, 0.2156], ["Si", 0.1667, 0.8333, 0.2156], ["Si", 0.0, 0.0, 0.2156], ["Si", 0.1667, 0.3333, 0.2156], ["Si", 0.3333, 0.6667, 0.2156], ["Si", 0.3333, 0.1667, 0.2156], ["Si", 0.5, 0.5, 0.2156], ["Si", 0.6667, 0.8333, 0.2156], ["Si", 0.5, 1.0, 0.2156], ["Si", 0.6667, 0.3333, 0.2156], ["Si", 0.8333, 0.6667, 0.2156], ["Si", 0.8333, 0.1667, 0.2156], ["C", 0.1667, 0.6667, 0.2291], ["C", 0.3333, 0.0, 0.2291], ["C", 0.1667, 0.1667, 0.2291], ["C", 0.3333, 0.5, 0.2291], ["C", 0.5, 0.8333, 0.2291], ["C", 0.5, 0.3333, 0.2291], ["C", 0.6667, 0.6667, 0.2291], ["C", 0.8333, 0.0, 0.2291], ["C", 0.6667, 0.1667, 0.2291], ["C", 0.8333, 0.5, 0.2291], ["C", 0.0, 0.8333, 0.2291], ["C", 0.0, 0.3333, 0.2291], ["H", 0.1667, 0.6667, 0.252], ["H", 0.3333, 0.0, 0.252], ["H", 0.1667, 0.1667, 0.252], ["H", 0.3333, 0.5, 0.252], ["H", 0.5, 0.8333, 0.252], ["H", 0.5, 0.3333, 0.252], ["H", 0.6667, 0.6667, 0.252], ["H", 0.8333, 0.0, 0.252], ["H", 0.6667, 0.1667, 0.252], ["H", 0.8333, 0.5, 0.252], ["H", 0.0, 0.8333, 0.252], ["H", 0.0, 0.3333, 0.252], ["Ta", 0.7541, 0.2273, 0.7985], ["O", 0.8385, 0.6763, 0.6203], ["O", 0.5239, 0.4768, 0.6819], ["O", 0.1453, 0.8268, 0.6211], ["O", 0.7855, 0.3776, 0.7721], ["Ta", 0.649, 0.5856, 0.8551], ["Ta", 0.9493, 0.9668, 0.8788], ["O", 0.8496, 0.6774, 0.9646], ["O", 0.2654, 0.4829, 0.8207], ["O", 0.7444, 0.2491, 0.7081], ["O", 0.915, 0.8115, 0.9145], ["O", 0.1177, 0.6641, 0.8393], ["Ta", 0.0871, 0.3162, 0.8295], ["O", 0.0338, 0.3966, 0.8625], ["O", 0.2802, 0.0399, 0.6956], ["O", 0.7893, 0.0658, 0.797], ["Ta", 0.8089, 0.4328, 0.7337], ["O", 0.1612, 0.4916, 0.9133], ["O", 0.3384, 0.6828, 0.6225], ["O", 0.8861, 0.6287, 0.7355], ["O", 0.6557, 0.9836, 0.7324], ["O", 0.5633, 0.8751, 0.6781], ["O", 0.6757, 0.3458, 0.6204], ["O", 0.317, 0.6447, 0.965], ["O", 0.9915, 0.8013, 0.8042], ["Ta", 0.5971, 0.4014, 0.6532], ["O", 0.5035, 0.4375, 0.8301], ["O", 0.6065, 0.3876, 0.7297], ["O", 0.1912, 0.0305, 0.7521], ["O", 0.3576, 0.9175, 0.6605], ["O", 0.3979, 0.969, 0.7376], ["Ta", 0.3131, 0.5081, 0.9363], ["Ta", 0.1216, 0.5862, 0.8803], ["Ta", 0.9992, 0.1639, 0.6463], ["O", 0.5415, 0.69, 0.8531], ["Ta", 0.3635, 0.0241, 0.7719], ["O", 0.4947, 0.5185, 0.9635], ["Ta", 0.5313, 0.8153, 0.8821], ["O", 0.273, 0.0428, 0.9206], ["O", 0.4671, 0.9879, 0.9656], ["Dy", 0.6769, 0.6834, 0.9348], ["O", 0.5273, 0.0113, 0.6191], ["Dy", 0.9664, 0.8279, 0.7585], ["O", 0.0544, 0.0976, 0.9082], ["O", 0.9885, 0.4382, 0.7245], ["Dy", 0.7644, 0.1436, 0.8695], ["O", 0.5739, 0.0823, 0.7813], ["O", 0.8439, 0.5111, 0.9247], ["Dy", 0.5158, 0.0511, 0.6986], ["Dy", 0.3505, 0.7335, 0.8223], ["Ta", 0.9813, 0.736, 0.8403], ["O", 0.1249, 0.1039, 0.6698], ["Ta", 0.9865, 0.7007, 0.9308], ["O", 0.4681, 0.9207, 0.909], ["Ta", 0.6577, 0.9242, 0.7705], ["O", 0.8, 0.5148, 0.668], ["O", 0.9956, 0.0072, 0.6218], ["O", 0.9911, 0.4922, 0.9647], ["O", 0.4697, 0.6577, 0.9149], ["Ta", 0.9566, 0.6455, 0.6446], ["O", 0.0848, 0.9297, 0.8614], ["Ta", 0.4877, 0.8493, 0.6414], ["O", 0.8369, 0.1926, 0.9657], ["Ta", 0.4828, 0.4624, 0.7226], ["O", 0.31, 0.1237, 0.623], ["Ta", 0.9377, 0.2619, 0.7037], ["O", 0.8539, 0.0795, 0.678], ["O", 0.1502, 0.3098, 0.6221], ["O", 0.1555, 0.8268, 0.9639], ["O", 0.6331, 0.5441, 0.8923], ["O", 0.3135, 0.3415, 0.9201], ["O", 0.4192, 0.4494, 0.7659], ["O", 0.9714, 0.3315, 0.803], ["O", 0.1818, 0.7384, 0.9179], ["O", 0.0021, 0.5255, 0.6219], ["O", 0.5211, 0.2241, 0.6688], ["O", 0.3342, 0.1749, 0.9673], ["O", 0.8528, 0.163, 0.6217], ["O", 0.7754, 0.2399, 0.9094], ["O", 0.8221, 0.7838, 0.8562], ["O", 0.9901, 0.6541, 0.8846], ["O", 0.6395, 0.8313, 0.6218], ["O", 0.9572, 0.1215, 0.8545], ["Ta", 0.3351, 0.9197, 0.9345], ["O", 0.8007, 0.5582, 0.8378], ["O", 0.9688, 0.9227, 0.7152], ["Ta", 0.8182, 0.3348, 0.9439], ["O", 0.7763, 0.8503, 0.7599], ["O", 0.1824, 0.3311, 0.9647], ["O", 0.6759, 0.8351, 0.9639], ["O", 0.0534, 0.8061, 0.669], ["O", 0.2867, 0.8683, 0.7954], ["Dy", 0.7366, 0.8687, 0.7074], ["Ta", 0.3703, 0.3533, 0.8003], ["O", 0.0526, 0.3377, 0.6714], ["O", 0.3187, 0.6969, 0.8713], ["O", 0.5094, 0.4711, 0.6236], ["Ta", 0.1532, 0.0968, 0.7144], ["O", 0.0369, 0.0321, 0.9648], ["O", 0.016, 0.1785, 0.7266], ["O", 0.5629, 0.66, 0.723], ["O", 0.5006, 0.7757, 0.7879], ["O", 0.2917, 0.302, 0.7169], ["O", 0.6633, 0.321, 0.9654], ["Ta", 0.2221, 0.9862, 0.6548], ["O", 0.4136, 0.2101, 0.7903], ["Ta", 0.196, 0.1611, 0.939], ["O", 0.7148, 0.2477, 0.835], ["O", 0.5527, 0.9468, 0.8536], ["O", 0.7379, 0.9233, 0.8912], ["O", 0.1733, 0.2151, 0.8117]]}, "definitions": "The barrier for holes is the channel's valence edge less the insulator's, and that for electrons is the insulator's conduction edge less the channel's. By our own rule, the glass's valence edge passes over one filled level for every 20 anions, which in oxides usually puts it 0.2 to 0.7 eV under the highest, and with nitrogen can put it further. Its conduction edge passes over up to as many empty levels that are spread over fewer than ten atoms.", "run_times": ["r²SCAN and HSE06 on the channel's crystal in our DFT code (8 atoms): 8 s on 16 vCPUs (Intel Xeon).", "melt, quench and vibrations of the glass with PET-MAD, 6 runs (99 atoms): 904 to 1,791 s each on 4 vCPUs (AMD EPYC, Intel Xeon).", "r²SCAN relaxation of the glass in our DFT code, 6 runs (99 atoms): 197 to 873 s each on 16 vCPUs (Intel Xeon).", "levels of the glass in our DFT code, once with HSE06 and twice with dielectric-dependent PBE0, 6 runs (99 atoms): 336 to 474 s each on 16 vCPUs (Intel Xeon).", "melt and quench of the insulator on the channel with PET-MAD, 10 runs (279 atoms): 509 to 1,966 s each on 16 vCPUs (AMD EPYC, Intel Xeon).", "r²SCAN relaxation of the stack in our DFT code, 10 runs (375 atoms): 226 to 794 s each on 16 vCPUs (Intel Xeon)."]}